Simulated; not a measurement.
{"formula": "SrAlB3O7", "space_group": "Cmme", "property": "Seebeck coefficient against doping and temperature", "of": {"carriers": "electrons"}, "method": {"name": "Boltzmann equation at a constant relaxation time, on r²SCAN's bands with spin–orbit coupling", "program": "The DFT code and BoltzTraP2 26.3.1", "known_error": "In our only tests with gaps over 1 eV in r²SCAN, on three oxides and TiCoSb, whose gaps reach 2.2 eV, it fell short of all 14 measured coefficients, typically by a third."}, "notes": ["BoltzTraP2 interpolated the bands from 187 k-points that symmetry leaves distinct, and misses further points near the edges by about 1 meV.", "Each mass is that of one parabolic band with as many electrons and the same conductivity or Seebeck coefficient.", "The values without an axis are for grains of all orientations side by side.", "While one sign of carrier conducts, the coefficient depends on how the relaxation time changes with energy, and not on its length. The second set of values has scattering in proportion to the density of states, which in doped crystals missed measurements by more, nearly always falling short, and sometimes had the wrong sign.", "The highest power factor is sought among the dopings of 10¹⁷ to 10²¹ per cm³ that give the coefficient the carriers' own sign, and leave the Fermi level within 0.5 eV of the gap.", "Doping only moves the Fermi level in the static crystal's bands, which is crude at 10²¹ per cm³. Phonon drag and polarons are left out, and whether the crystal can be so doped or so heated isn't calculated.", "The remaining notes are on the crystal's structure and ground state.", "The gap in r²SCAN is typically 20 to 30% too narrow, by our tests."], "values": {"net_doping_per_cm3": [1e+18, 1e+19, 1e+20, 1e+21], "seebeck_coefficient_microvolt_per_K": {"300 K": [-464, -270, -106, -35], "600 K": [-561, -365, -182, -64], "900 K": [-623, -426, -237, -93]}, "seebeck_coefficient_with_scattering_by_density_of_states_microvolt_per_K": {"300 K": [-409, -218, -66, -16], "600 K": [-499, -303, -122, -24], "900 K": [-553, -356, -167, -39]}, "seebeck_coefficient_by_axis_microvolt_per_K": {"a": {"300 K": [-463, -269, -104, -31], "600 K": [-558, -361, -177, -49], "900 K": [-614, -416, -225, -65]}, "b": {"300 K": [-456, -262, -94, 10], "600 K": [-538, -340, -152, 3], "900 K": [-580, -382, -188, -15]}, "c": {"300 K": [-468, -274, -111, -42], "600 K": [-572, -375, -193, -79], "900 K": [-641, -443, -255, -112]}}, "conductivity_over_relaxation_time_1e18_per_ohm_m_s": {"300 K": [0.036, 0.36, 3.4, 25], "600 K": [0.034, 0.33, 3.2, 25], "900 K": [0.031, 0.31, 3.0, 24]}, "conductivity_over_relaxation_time_by_axis_1e18_per_ohm_m_s": {"a": {"300 K": [0.034, 0.34, 3.2, 22], "600 K": [0.031, 0.31, 3.0, 21], "900 K": [0.028, 0.28, 2.7, 19]}, "b": {"300 K": [0.022, 0.21, 1.9, 5.9], "600 K": [0.018, 0.18, 1.6, 5.5], "900 K": [0.014, 0.14, 1.3, 5.0]}, "c": {"300 K": [0.053, 0.53, 5.2, 48], "600 K": [0.051, 0.51, 5.1, 48], "900 K": [0.05, 0.5, 5.0, 47]}}, "fermi_level_above_the_conduction_band_bottom_eV": {"300 K": [-0.07, -0.01, 0.09, 0.34], "600 K": [-0.21, -0.08, 0.06, 0.33], "900 K": [-0.37, -0.18, 0.01, 0.32]}, "conductivity_mass_in_electron_masses": {"300 K": [0.78, 0.78, 0.82, 1.1], "600 K": [0.84, 0.84, 0.88, 1.1], "900 K": [0.92, 0.92, 0.95, 1.2]}, "seebeck_mass_in_electron_masses": {"300 K": [0.8, 0.8, 0.83, 1.2], "600 K": [0.85, 0.85, 0.88, 1.1], "900 K": [0.91, 0.91, 0.94, 1.1]}, "highest_power_factor_over_relaxation_time_1e10_W_per_m_K2_s": {"300 K": 3.9, "600 K": 12, "900 K": 22}, "doping_at_that_power_factor_per_cm3": {"300 K": 7e+19, "600 K": 3e+20, "900 K": 5e+20}, "seebeck_coefficient_at_that_power_factor_microvolt_per_K": {"300 K": -128, "600 K": -110, "900 K": -128}, "gap_of_these_bands_eV": 6.2}, "structure": {"cell": {"a": 8.089, "b": 11.849, "c": 4.41}, "sites": [["Sr", "4e", 0.25, 0.25, 0], ["Al", "4c", 0, 0, 0], ["B", "4b", 0.25, 0, 0.5], ["B", "8m", 0, 0.1353, 0.4629], ["O", "4g", 0, 0.25, 0.3462], ["O", "8m", 0, 0.1282, 0.7779], ["O", "16o", 0.145, 0.072, 0.304]], "relaxed_in": "r²SCAN", "starting_structure": "a guess, made by putting other elements into another crystal's structure, and relaxing or resizing it with learned potentials"}, "ground_state": {"method": "r²SCAN", "program": "dft", "energy_above_hull_meV_per_atom": 0, "magnetic_order": "none"}, "notes_on_the_results": {"notes": ["The bands have a gap of 6.20 eV, against a gap of 6.20 eV without spin–orbit coupling.", "Within 0.3 eV of their bottom, the conduction bands have minima at Γ (one valley)."]}, "run_times": {"this_property": ["r²SCAN+SOC single point with band energies, 3 runs (24 atoms, 54 k-points): from 18 s (bands at 35 k-points) to 49 s (bands at 128 k-points) on 16 vCPUs (AMD EPYC), summing to 88 s.", "BoltzTraP2, band interpolation and Boltzmann transport (24 atoms, 14 bands, 187 irreducible k-points): 5 s on 4 vCPUs (AMD EPYC).", "BoltzTraP2, band interpolation and search for valleys (24 atoms, 14 bands, 187 irreducible k-points): 3 s on 4 vCPUs (AMD EPYC).", "Together these used 24 vCPU-minutes."]}}